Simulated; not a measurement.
{"formula": "Al2SiO4(OH)2", "space_group": "Pnma", "property": "the elastic constants, and the bulk, shear and Young's moduli", "method": {"name": "small strains, starting from the crystal as relaxed in r²SCAN+D4", "program": "our DFT code", "run_in": "r²SCAN+D4", "as_run": ["Our DFT code strained the relaxed crystal, in r²SCAN+D4."], "in_general": "The cell is strained slightly along each independent direction, its atoms are relaxed, and the elastic constants are read from the stresses, in the ground state's own method and magnetic order. The moduli are Hill's means for a dense polycrystal at 0 K. They say how a perfect crystal gives at first, and nothing of when it yields or breaks. Our DFT code, VASP or ABINIT gives the forces and stresses, and our own scripts fit the constants to them. Outside our DFT code they also relax the atoms, and they correct VASP's stress for its cutoff.", "caveats": ["The real crystal has each H in one of two places at random. This is an ordered model of it."]}, "notes": ["Our DFT code strained the relaxed crystal, in r²SCAN+D4."], "caution": "Some of these results are doubtful; see the notes after them.", "values": {"bulk_modulus_in_GPa": null, "shear_modulus_in_GPa": null, "Young's_modulus_in_GPa": null}, "structure": {"cell": {"a": 8.939, "b": 8.501, "c": 4.656}, "sites": [["Al", "8d", 0.1298, 0.0806, 0.0955], ["H", "8d", 0.2219, 0.136, 0.5541], ["Si", "4c", 0.439, 0.25, 0.8989], ["O", "4c", 0.0293, 0.25, 0.2942], ["O", "4c", 0.2541, 0.25, 0.9308], ["O", "8d", 0.0075, 0.5947, 0.2134], ["O", "8d", 0.2482, 0.563, 0.9074]], "relaxed_in": "r²SCAN+D4", "starting_structure": "a calculated one from the Open Quantum Materials Database"}, "notes_on_the_results": {"notes": ["Stiffness: a strain of about 1% moves atoms by up to 0.70 Å, too far for the stresses to be taken as linear in it, so there are no reliable elastic constants. The crystal is very soft along that motion, or unstable. Atoms of the site H move furthest, one of them roughly along [110], under the strain ε₁ = −1%, ε₄ = −1.5% (x along a and y in the plane of a and b).", "A linear fit to the stresses all the same gives, in GPa, C₁₁ = 290, C₁₂ = 16.2, C₁₃ = 226, C₂₂ = 297, C₂₃ = 137, C₃₃ = 167, C₄₄ = 109, C₅₅ = 129, C₆₆ = 90.1 (atoms relaxed under strains of about 1%, x along a and y in the plane of a and b). By those the crystal would be mechanically unstable. These numbers may be far off, and don't count as results."]}, "run_times": {"this_calculation": ["Our DFT code, r²SCAN+D4 relaxation in a fixed cell for the elastic constants, 7 runs (44 atoms, 60 k-points): from 9 s (2 steps) to 52 s (12 steps) on 16 vCPUs, summing to 3.4 min."]}}